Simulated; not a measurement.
{"formula": "Ti2FeRh", "space_group": "Fm-3m", "property": "relaxed structure and formation energy", "method": {"name": "r²SCAN", "program": "dft", "known_error": "On magnetic metals in our tests, it missed measured formation enthalpies by 0.08 eV per atom and volumes by 2% on average. Its competing phases and elements may have used any of our builds. Put on one zero, their energies agreed within 0.13 meV per atom in nine of ten, but about one magnetic run in fifty ended in another state."}, "notes": ["A learned potential took the relaxation's first steps, and DFT finished it. No distortion of lower symmetry was looked for, except any that an order of spins or orbitals brings, so the crystal may be unstable against one.", "The hull is built from a list of measured and predicted phases of these elements, in the same method. Most of those were relaxed by a learned potential and then loosely by DFT, which in a few left the potential's cell as it was.", "In our tests the cohesive energies of 22 transition metals missed by 0.4 eV per atom on average, and a compound carries its elements' errors in proportion.", "The states at the Fermi level are averaged over about 0.1 eV.", "The formation energy is relative to ω-Ti (lower in r²SCAN than its usual form), ferromagnetic bcc Fe and fcc Rh.", "r²SCAN puts the magnetic metals Cr, Fe and Co too low in energy beside many of their compounds, so one that has been made can seem unstable, most of all where that element is among its competing phases. In our tests, the formation energies of CoSb, Co₂P, Zr₂Co, HfCo₂, FeGe, FeSi and Cr₃Si lay about 0.1 to 0.2 eV per atom above measured ones, but those of Pt's alloys with Cr or Fe (CrPt₃, FePt, FePt₃ and Fe₃Pt) lay about as far below.", "r²SCAN can give a metal moments that are too large, or that the real one lacks, and can choose the wrong order."], "structure": {"cell": {"a": 6.094}, "sites": [["Ti", "8c", 0.25, 0.25, 0.25], ["Fe", "4a", 0, 0, 0], ["Rh", "4b", 0.5, 0.5, 0.5]], "relaxed_in": "r²SCAN", "before_relaxation": {"source": "a calculated one from the Alexandria database", "space_group": "Fm-3m", "cell": {"a": 6.073}, "sites": [["Ti", "8c", 0.25, 0.25, 0.25], ["Fe", "4a", 0, 0, 0], ["Rh", "4b", 0.5, 0.5, 0.5]]}}, "values": {"formation_energy_eV_per_atom": -0.525, "energy_above_hull_meV_per_atom": 34, "cohesive_energy_eV_per_atom": 5.39, "band_gap_eV": 0.0, "states_at_fermi_level_per_eV_per_atom": 0.59, "unenhanced_sommerfeld_coefficient_mJ_per_K2_per_mol_of_atoms": 1.38, "density_g_per_cm3": 7.47, "volume_Å3_per_atom": 14.14, "magnetic_order": "ferromagnetic", "kind_of_order_is_decided_in_this_method": true, "net_moment_μB_per_formula_unit": 0.83, "dimensions_of_bonding": 3, "is_polar": false, "nearest_neighbours_Å": {"Ti–Fe": 2.64, "Ti–Rh": 2.64}, "neighbours": {"Ti": "4 Fe at 2.64 Å, 4 Rh at 2.64 Å and 6 Ti at 3.05 Å", "Fe": "8 Ti at 2.64 Å and 6 Rh at 3.05 Å", "Rh": "8 Ti at 2.64 Å and 6 Fe at 3.05 Å"}, "lowest_mixture_of_other_formulas": [{"formula": "Ti3Fe2Rh", "space_group": "P4/mmm", "share_of_atoms": 0.75, "formation_energy_eV_per_atom": -0.451, "structure_is_from": "Alexandria"}, {"formula": "TiRh", "space_group": "Cmcm", "share_of_atoms": 0.25, "formation_energy_eV_per_atom": -0.814, "structure_is_by_analogy": true}], "energy_above_that_mixture_meV_per_atom": 17}, "notes_on_the_results": {"notes": ["The crystal lies 34 meV per atom above another structure of this formula, one from Alexandria in space group P4/mmm. That structure has a formation energy of −0.559 eV per atom and 14.0 Å³ per atom, and is listed with 4 atoms in its primitive cell. On its own mesh of k-points, that structure's gap is zero in r²SCAN.", "The relaxed crystal is itself among the listed phases, one built by analogy with a form of Ti₂FeIr."]}, "run_times": {"relaxation_and_ground_state": ["The learned potential PET-OMat, first guess at the structure, which DFT may not use (4 atoms): 10 s on 4 vCPUs (Intel Xeon).", "r²SCAN single point, 4 runs (4 atoms, spin-polarised): from 6 s (6×6×6 k-mesh) to 13 s (9×9×9 k-mesh, light settings) on 4 vCPUs, summing to 38 s.", "r²SCAN relaxation (4 atoms, 9×9×9 k-mesh, spin-polarised, 5 steps): 10 s on 4 vCPUs (AMD EPYC).", "r²SCAN relaxation, 4 runs (spin-polarised): from 10 s (8 atoms, 768 k-points, 4 steps) to 21 s (16 atoms, 200 k-points, 6 steps) on 16 vCPUs (AMD EPYC), summing to 54 s.", "r²SCAN single point, 8 runs: from 5 s (4 atoms, 9×9×9 k-mesh, light settings) to 29 s (8 atoms, 768 k-points, spin-polarised) on 4 vCPUs, summing to 1.9 min.", "r²SCAN single point, 2 runs (16 atoms, 256 k-points, spin-polarised, light settings): 9 to 12 s each on 16 vCPUs (AMD EPYC).", "r²SCAN single point with band energies (4 atoms, 16×16×16 k-mesh, bands at 132 k-points, spin-polarised): 17 s on 4 vCPUs (AMD EPYC).", "Together these used 33 vCPU-minutes."]}}